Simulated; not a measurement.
{"formula": "NaLiPb2Cl6", "space_group": "R3", "property": "band gap", "method": {"name": "HSE06, without phonons or spin–orbit coupling, but for the values that name the coupling", "program": "dft", "known_error": "In our tests on 56 compounds of Tl, Pb or Bi, HSE06 without spin–orbit coupling missed the measured gap by 0.5 eV on average, and was usually too wide."}, "notes": ["HSE06's band edges were sought on its k-mesh, at points where the ground state's bands lie at or near their edges, and where its own levels pointed to a narrower gap. So a place that symmetry doesn't fix is usually taken from those bands, and is only rough.", "The change that spin–orbit coupling makes to the gap is from HSE06 made self-consistent with it.", "If this is a halide perovskite, its gap with the coupling is far too narrow: in our tests by 0.5 eV with germanium, and in static cubic cells by 1.1 to 2.1 with tin and 1.5 with lead.", "Coordinates of k are in the reciprocal axes of the conventional cell."], "values": {"band_gap_eV": 4.91, "gap_type": "indirect", "valence_top_at": "Γ", "conduction_bottom_at": "near k = (0.54, −0.37, 0.99)", "least_direct_gap_eV": 5.22, "least_direct_gap_at": "near k = (0.54, −0.37, 0.99)", "band_gap_with_spin_orbit_eV": 4.06, "least_direct_gap_with_spin_orbit_eV": 4.17}, "structure": {"cell": {"a": 7.042, "c": 17.984}, "sites": [["Na", "3a", 0, 0, 0], ["Li", "3a", 0, 0, 0.4989], ["Pb", "3a", 0, 0, 0.2933], ["Pb", "3a", 0, 0, 0.795], ["Cl", "9b", 0.0612, 0.3373, 0.5685], ["Cl", "9b", 0.0694, 0.7083, 0.0722]], "relaxed_in": "r²SCAN+rVV10", "starting_structure": "a calculated one from the Alexandria database"}, "ground_state": {"method": "r²SCAN+rVV10", "program": "dft", "energy_above_hull_meV_per_atom": 44, "band_gap_eV": 4.35, "band_gap_with_spin_orbit_eV": 3.5, "magnetic_order": "none"}, "run_times": {"this_property": ["HSE06 single point with band energies, 2 runs (10 atoms): 12 s (3×3×3 k-mesh, bands at 6 k-points) and 23 s (16 k-points, bands at 3 k-points) on 16 vCPUs.", "HSE06+SOC single point with band energies (10 atoms, 16 k-points, bands at 3 k-points): 78 s on 16 vCPUs (AMD EPYC).", "Together these used 30 vCPU-minutes."]}}